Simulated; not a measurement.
{"formula": "Hf2Pd3Pt3", "space_group": "Pmmm", "property": "relaxed structure and formation energy", "method": {"name": "r²SCAN", "program": "our DFT code", "known_error": "On alloys and other crystals with few anions or none in our tests, it missed measured formation enthalpies by 0.05 eV per atom and volumes by 1.5% on average. Its competing phases and elements may have used any of our builds. Put on one zero, their energies agreed within 0.13 meV per atom in nine of ten, but about one magnetic run in fifty ended in another state."}, "notes": ["A learned potential took the relaxation's first steps, and DFT finished it. No distortion of lower symmetry was looked for, except any that an order of spins or orbitals brings, so the crystal may be unstable against one.", "The values with spin–orbit coupling rest on a further run, with no atom moved. All the others leave it out. In our tests on six compounds, our DFT code and VASP differed by 0.01 eV per atom on average in the coupling's effect on the formation energy.", "The hull is built from a list of measured and predicted phases of these elements, in the same method. Most of those were relaxed by a learned potential and then loosely by DFT, which in a few left the potential's cell as it was.", "In our tests the cohesive energies of 22 transition metals missed by 0.4 eV per atom on average, and a compound carries its elements' errors in proportion.", "The states at the Fermi level are averaged over about 0.1 eV.", "A label such as Pd1 counts that element's sites, in the structure's order.", "The formation energy is relative to hcp Hf, fcc Pd (ferromagnetic in r²SCAN, unlike the real metal; the moments lower that metal by about 10 meV per Pd atom) and fcc Pt.", "Our list of phases has no other structure of this formula, so none was compared."], "structure": {"cell": {"a": 3.993, "b": 4.018, "c": 7.94}, "sites": [["Hf", "2q", 0, 0, 0.2504], ["Pd", "1e", 0, 0.5, 0], ["Pd", "2t", 0.5, 0.5, 0.2491], ["Pt", "1b", 0.5, 0, 0], ["Pt", "1d", 0.5, 0, 0.5], ["Pt", "1g", 0, 0.5, 0.5]], "relaxed_in": "r²SCAN", "before_relaxation": {"source": "a calculated one from the Open Quantum Materials Database", "space_group": "Pmmm", "cell": {"a": 4.018, "b": 4.045, "c": 7.967}, "sites": [["Hf", "2q", 0, 0, 0.2507], ["Pd", "1e", 0, 0.5, 0], ["Pd", "2t", 0.5, 0.5, 0.2492], ["Pt", "1b", 0.5, 0, 0], ["Pt", "1d", 0.5, 0, 0.5], ["Pt", "1g", 0, 0.5, 0.5]]}}, "values": {"formation_energy_eV_per_atom": -1.03, "energy_above_hull_meV_per_atom": 0, "cohesive_energy_eV_per_atom": 6.29, "band_gap_eV": 0.0, "states_at_fermi_level_per_eV_per_atom": 0.09, "unenhanced_sommerfeld_coefficient_mJ_per_K2_per_mol_of_atoms": 0.22, "density_g_per_cm3": 16.45, "volume_Å3_per_atom": 15.92, "magnetic_order": "none", "formation_energy_with_spin_orbit_eV_per_atom": -1.017, "band_gap_with_spin_orbit_eV": 0.0, "states_at_fermi_level_with_spin_orbit_per_eV_per_atom": 0.09, "dimensions_of_bonding": 3, "is_polar": false, "nearest_neighbours_Å": {"Hf–Pt": 2.81, "Pd–Pd": 2.81, "Pd–Pt": 2.82}, "neighbours": {"Hf": "6 Pt (2 at 2.81 and 4 at 2.82 Å) and 6 Pd at 2.83 Å [cuboctahedron]", "Pd1": "4 Pd at 2.81 Å, 4 Hf at 2.83 Å and 4 Pt at 2.83 Å [cuboctahedron]", "Pd2": "2 Pd at 2.81 Å, 6 Pt (4 at 2.82 and 2 at 2.83 Å) and 4 Hf at 2.83 Å [cuboctahedron]", "Pt1": "4 Hf at 2.82 Å and 8 Pd (4 at 2.82 and 4 at 2.83 Å) [cuboctahedron]", "Pt2": "4 Hf at 2.81 Å, 4 Pd at 2.83 Å and 4 Pt at 2.83 Å [cuboctahedron]", "Pt3": "4 Pd at 2.82 Å, 4 Hf at 2.82 Å and 4 Pt at 2.83 Å [cuboctahedron]"}, "shortest_distances_of_other_pairs_Å": {"Hf–Hf": 3.96}, "lowest_mixture_of_other_formulas": [{"formula": "HfPd2Pt", "space_group": "P4/mmm", "share_of_atoms": 0.5, "formation_energy_eV_per_atom": -0.983, "structure_is_from": "Alexandria"}, {"formula": "HfPdPt2", "space_group": "P4/mmm", "share_of_atoms": 0.5, "formation_energy_eV_per_atom": -1.077, "structure_is_from": "OQMD"}], "energy_above_that_mixture_meV_per_atom": 0}, "notes_on_the_results": {"notes": ["The relaxed crystal is itself among the listed phases, one from OQMD.", "No lower state came from starting with parallel spins.", "Its electrons could fill whole bands, but these overlap the next by at least 0.92 eV."]}, "run_times": {"relaxation_and_ground_state": ["The learned potential PET-MAD, first guess at the structure, which DFT may not use (8 atoms): 12 s on 4 vCPUs (AMD EPYC).", "Our DFT code, r²SCAN single point, 5 runs (8 atoms): from 10 s (280 k-points, light settings) to 24 s (700 k-points) on 4 vCPUs (AMD EPYC), summing to 82 s.", "Our DFT code, r²SCAN relaxation (8 atoms, 294 k-points, 4 steps): 9 s on 16 vCPUs (AMD EPYC).", "Our DFT code, r²SCAN single point with band energies (8 atoms, 392 k-points, bands at 292 k-points): 10 s on 16 vCPUs (AMD EPYC).", "Our DFT code, r²SCAN single point with density of states (8 atoms, 144 k-points, 1,152-point k-mesh for the density of states): 22 s on 4 vCPUs (AMD EPYC).", "Our DFT code, r²SCAN+SOC single point with density of states (8 atoms, 144 k-points, 1,152-point k-mesh for the density of states): 32 s on 16 vCPUs (AMD EPYC).", "Together these used 21 vCPU-minutes."]}}